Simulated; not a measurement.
{"formula": "BaY2Te4", "space_group": "Pnma", "property": "spin–orbit splittings at the band edges", "method": {"name": "r²SCAN with spin–orbit coupling", "program": "dft", "known_error": "In our tests on 11 semiconductors with no atom heavier than tellurium, r²SCAN's split-off energies were typically 5% under the measured ones (in Carrier and Wei, arXiv:cond-mat/0403409), while its gaps are usually too narrow, and its spin splittings have had only one test against measurement (Sakano et al., arXiv:1205.3005)."}, "notes": ["The bands, and so the gap, were made self-consistent with spin–orbit coupling, with no atom moved.", "The crystal has an inversion, which with time reversal keeps every level twofold, so no band's spins are split.", "The remaining notes are on the crystal's structure and ground state.", "Without spin–orbit coupling, a narrow gap in r²SCAN+rVV10 of a compound of Sb, Te, Hg or Tl can be too wide as well as too narrow.", "With spin–orbit coupling a gap in r²SCAN+rVV10 is usually too narrow, so it needn't be nearer the real one than the gap without."], "caution": "Some of these results are doubtful; see the notes after them.", "structure": {"cell": {"a": 13.708, "b": 4.458, "c": 16.193}, "sites": [["Ba", "4c", 0.2385, 0.25, 0.1695], ["Y", "4c", 0.059, 0.25, 0.3906], ["Y", "4c", 0.0815, 0.25, 0.9036], ["Te", "4c", 0.0914, 0.25, 0.5765], ["Te", "4c", 0.2956, 0.25, 0.8387], ["Te", "4c", 0.3723, 0.25, 0.5292], ["Te", "4c", 0.4726, 0.25, 0.284]], "relaxed_in": "r²SCAN+rVV10", "starting_structure": "a measured one from the Crystallography Open Database"}, "values": {"r²SCAN_gap_without_the_coupling_eV": 1.11, "r²SCAN_gap_with_the_coupling_eV": 0.91, "valence_top_at": "Γ", "conduction_bottom_at": "Γ", "valence_spin_splitting_meV": 0, "valence_spin_splitting_coefficient_α_eV_Å": 0, "conduction_spin_splitting_meV": 0, "conduction_spin_splitting_coefficient_α_eV_Å": 0}, "ground_state": {"method": "r²SCAN+rVV10", "program": "dft", "energy_above_hull_meV_per_atom": 0, "magnetic_order": "none"}, "notes_on_the_results": {"notes": ["Without the coupling, the valence edge at Γ has three levels within 233 meV. With it, the second pair of levels there lies 152 meV lower than the first, and the third 327 meV lower. The closest fit to one threefold level has a split-off energy of 200 meV. That doesn't count as a value, since without the coupling another level lies only 117 meV beyond them, and may be among those pairs.", "Without the coupling, the conduction edge isn't a threefold level that lies clear of the other bands, so it gets no split-off energy.", "The remaining notes are on the crystal's structure and ground state.", "The ground state's band edges weren't searched for again with spin–orbit coupling, so its gap with that may be too wide."]}, "run_times": {"this_property": ["r²SCAN single point (28 atoms, 12 k-points): 37 s on 4 vCPUs (AMD EPYC).", "r²SCAN single point (28 atoms, 60 k-points): 29 s on 16 vCPUs (AMD EPYC).", "r²SCAN single point with band energies, 2 runs (28 atoms, 12 k-points): 16 s (bands at 7 k-points) and 62 s (bands at 76 k-points) on 16 vCPUs (AMD EPYC).", "r²SCAN+SOC single point with band energies (28 atoms, 12 k-points, with a search for the band edges over many further k-points): 76 s on 16 vCPUs (AMD EPYC).", "Together these used 51 vCPU-minutes."]}}